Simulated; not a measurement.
{"step": "SiH2I2* → SiH2I* + I*", "covered_by": "acac*, 4 in the cell, or 2.6 a nm²", "abbreviations": {"acac": "acetylacetonate, C5H7O2"}, "face": "CoSi(100)", "about": "Part of a network of reactions for the thermal atomic layer deposition of CoSi on itself. The slab was cut from the crystal at rev-vdW-DF2's lattice (a = 4.419 Å), and is 7.5 Å thick, with its lowest 50% of atoms held and Co and Si outermost. In rev-vdW-DF2 it had the lowest surface energy, by only 1 to 3%, of 29 endings of 6 low-index faces that aren't polar, each in its smallest cell, at chemical potentials midway between those of the film's equilibria with its two neighbouring solids. In rev-vdW-DF2's tests of this slab with Cl, CO and an adatom, a finer k-mesh than the energies' moved an energy of adsorption by up to 0.008 eV (0.5%), a wider cell (where the site was the same) by 0.005 eV (0.3%), and more held layers by 0.01 eV (0.7%), where the percentages are of those energies' mean size. The clean slab has no moment in rev-vdW-DF2, but r²SCAN+rVV10 has a magnetic state that is 20 meV an atom lower, which isn't used.", "method": "Plane-wave PAW DFT in our DFT code. rev-vdW-DF2 made the structures and vibrations, from starts that learned potentials proposed, and r²SCAN+rVV10, optB88-vdW and RPBE are single points on those structures. optB88-vdW is close kin to rev-vdW-DF2, so their agreement shows little. RPBE has no dispersion, so it binds large fragments too weakly, to the slab and to each other. A star marks what is adsorbed. Energies are electronic, with no zero-point energy unless they say so. PET-MAD ran with D3 dispersion. The slab is Co64Si64, with its lowest 64 atoms held, in a cell of 1.56 nm² by 25 Å, with a dipole correction. Its k-mesh is 2×2 shifted for structures and 2×2 shifted for energies, which are extrapolated from a Gaussian smearing of 0.2 eV. Each energy had a search for lower electronic states. rev-vdW-DF2's also tested for a magnet, and the other methods have spin only where it found one. In a bond or a structure the slab's atoms are marked (s) and the layer's (l), and z is from the slab's highest atom under the layer alone. Atoms count as bonded within 1.22 times the sum of their covalent radii plus 0.1 Å, and hollows of different stacking aren't told apart. Wavenumbers are with the slab held still, so by the reduced mass the stretch of a bond to one of its atoms is too low, by up to about half where that atom is much the lighter. The layer is held still too, so the stretch of a heavy atom's bond to one of its light atoms can be several times too low. The layer's copies are spectators, and whatever the equation names is added to them. Every structure has that same count, which stay whole on the slab but are arranged anew, and its energy is taken against the layer alone, as its own search arranged it, which needn't be the lowest way. What is added can squeeze the spectators into the rest of a small cell, which can cost more than on a wide face at this coverage. Only a metal atom that is added, bare or in a complex, may bond to spectators, and not if one of its ligands is their like. Any other bond to one counts as another species, and so as another step. Whether such a layer would form, or last at a process's temperature, isn't tested here. Each reactant and product is at its lowest found, in a cell of its own with the whole layer. But SiH2I2* was sought by landing the free molecule, so a lower form may lie behind a barrier. A path may pass through such a form, and the values still count from the given one.", "the_layer_alone_in_rev-vdW-DF2": {"copies_by_their_bonds": {"C to 1 Co (×3); O to 1 Si (×2)": 1, "C to 1 Co (×2); O to 1 Si (×2)": 1, "C to 1 Co; C to 1 Co and 1 Si; O to 1 Si (×2)": 1, "O to 1 Co; O to 1 Si": 1}}, "search": "The learned potential PET-MAD began 18 scans and 40 guesses with the bonds half made, tried tops in 96 further arrangements of the spectators, and refined the lowest. DFT tried 2 of its lowest paths, and a lower one may exist. Moves between sites, of the spectators too, are taken to be faster than the step.", "known_errors": ["Against 15 barriers of small molecules on Ru, Rh, Ir and NiAl, derived from measurements (three are those of functionals that match molecular beams, one of them RPBE), the mean absolute error was 0.41 eV (46% of the mean size) in rev-vdW-DF2, 0.50 (55%) in r²SCAN+rVV10, 0.35 (39%) in optB88-vdW and 0.16 (18%) in RPBE. On average rev-vdW-DF2 put the 7 from the gas 0.56 eV (77%) too low, the 5 splittings on the surface 0.29 eV (31%) too low and the 3 recombinations 0.28 eV (22%) too high. In rev-vdW-DF2, 29 differences between them of over 0.2 eV (0.87 on average) were 58% off, and 86% had the right sign. So rev-vdW-DF2 missed our pass mark (0.2 eV and 25%, with differences under 50% off and 85% right in sign). RPBE met it. Trends between faces are barely tested. No measured case had a halogen, a precursor or a large ligand, or was on Mo or a silicide.", "That check is of clean faces. Among spectators only two values were checked, water's binding among O on Ru and CO's barrier to burning among O on Rh (with 0.44 of a layer, against the measured 0.5), and the mean absolute error was 0.18 eV (20% of the mean size) in rev-vdW-DF2, 0.33 (37%) in r²SCAN+rVV10, 0.18 (21%) in optB88-vdW and 0.27 (30%) in RPBE. These are too few for a pass.", "A lower arrangement may exist. A fragment that is no step's reactant has seldom had such a start.", "Of 161 random states and tops on covered faces, a search twice as long from another seed found one lower by over 0.1 eV for 29 (18%), by 1.12 eV at most, and only a higher one for 25. It found one for 1 of the 2 that had none.", "In 14 random cases with no spin in the narrower cells, VASP's r²SCAN+rVV10 gave the saddles' heights over their two ends within 0.008 eV of this program's on average (1.0% of their mean size), and 0.04 eV at worst."], "outcome": "The top is a saddle that was converged on DFT's forces, with a negative curvature along its mode. DFT relaxations from its two sides gave the structures before and after it. Those could stop at 0.05 eV/Å, so either may be a shelf and no true minimum.", "top_above_the_reactants_eV": {"covered": {"rev-vdW-DF2": 0.25, "r²SCAN+rVV10": 0.3, "optB88-vdW": 0.21, "RPBE": 0.25, "range": "0.09 eV, 36% of their mean size (0.09 eV without RPBE)"}, "clean": {"rev-vdW-DF2": 0.1, "r²SCAN+rVV10": 0.14, "optB88-vdW": 0.09, "RPBE": 0.12}}, "top_above_the_free_molecule_eV": {"covered": {"rev-vdW-DF2": -0.85, "r²SCAN+rVV10": -0.9, "optB88-vdW": -1.07, "RPBE": 0.44, "range": "1.51 eV, 185% of their mean size (0.22 eV without RPBE)", "signs": "differ, but only by RPBE's"}, "clean": {"rev-vdW-DF2": -2.4, "r²SCAN+rVV10": -2.6, "optB88-vdW": -2.3, "RPBE": -1.1}}, "top_above_the_products_eV": {"covered": {"rev-vdW-DF2": 0.26, "r²SCAN+rVV10": 0.3, "optB88-vdW": 0.28, "RPBE": 0.76, "range": "0.50 eV, 125% of their mean size (0.04 eV without RPBE)"}, "clean": {"rev-vdW-DF2": 0.57, "r²SCAN+rVV10": 0.72, "optB88-vdW": 0.49, "RPBE": 0.61}}, "reaction_energy_eV": {"covered": {"rev-vdW-DF2": -0.01, "r²SCAN+rVV10": 0.0, "optB88-vdW": -0.08, "RPBE": -0.51, "range": "0.51 eV, 340% of their mean size (0.08 eV without RPBE)", "signs": "too near zero to tell"}, "clean": {"rev-vdW-DF2": -0.47, "r²SCAN+rVV10": -0.58, "optB88-vdW": -0.39, "RPBE": -0.49}}, "rise_of_the_top_from_the_clean_face_eV": {"rev-vdW-DF2": 1.55, "r²SCAN+rVV10": 1.7, "optB88-vdW": 1.23, "RPBE": 1.54, "range": "0.47 eV, 31% of their mean size (0.47 eV without RPBE)", "signs": "agree"}, "entrance": "PET-MAD pressed the molecule through the layer onto the slab and lifted it off in several ways, and DFT relaxed only the highest point of the lowest one or two, with the height of its centre held and springs that keep its bonds from stretching far, which can raise it. A point whose layer then moved by over 0.8 Å is passed over, so the easiest way in may be lower. It lay 6.6 Å from the slab, and at 1.25 eV against the free molecule in rev-vdW-DF2. It was still 1.5 Å above the layer there, so that energy probably comes from bending the molecule or rearranging the layer, which weren't told apart. It may be a real cost of getting ready to bind, or may be the search's. The layer moved by up to 0.5 Å in that relaxation, so a point further in may lie higher.", "rates": {"about": "By transition-state theory, at kT/h over the highest in free energy of the top and the two sides, with no tunnelling, diffusion or count of equivalent paths. Where two fragments meet, a constant is per site, and is to be multiplied by both coverages. The adsorbate's atoms vibrate harmonically on a rigid slab, with imaginary modes and those under 50 cm⁻¹ raised to that, which understates the entropy of what is loosely bound. They leave out the layer's own vibrations and the entropy of its arrangements.", "°C": [200, 300, 400], "forward": {"rev-vdW-DF2_zero_point_change_to_the_top_eV": -0.01, "rev-vdW-DF2_prefactor_over_the_top_at_300_°C_per_s": "5.1e+12", "log10_rate_constant_per_s": {"rev-vdW-DF2": [10.2, 10.6, 11.0], "r²SCAN+rVV10": [9.6, 10.2, 10.6], "optB88-vdW": [10.6, 11.0, 11.2], "RPBE": [10.1, 10.6, 10.9], "range": [1.0, 0.8, 0.6], "range_without_RPBE": [1.0, 0.8, 0.6]}}, "backward": {"rev-vdW-DF2_zero_point_change_to_the_top_eV": -0.03, "rev-vdW-DF2_prefactor_over_the_top_at_300_°C_per_s": "4.0e+12", "log10_rate_constant_per_s": {"rev-vdW-DF2": [10.1, 10.6, 10.9], "r²SCAN+rVV10": [9.7, 10.2, 10.6], "optB88-vdW": [9.8, 10.3, 10.7], "RPBE": [4.8, 6.2, 7.2], "range": [5.3, 4.4, 3.7], "range_without_RPBE": [0.4, 0.4, 0.3]}}, "from_the_gas": {"about": "Of an ideal gas that is trapped at every collision, and then either leaves or takes this step, on 15 sites a nm². It assumes a free way to where the path begins, which may be a ready hole in the layer, so the real chance may be orders of magnitude lower.", "collisions_per_site_and_s_at_10_Pa": [4800.0, 4400.0, 4000.0], "log10_chance_per_collision_if_the_way_in_is_free": {"rev-vdW-DF2": [0.0, 0.0, 0.0], "r²SCAN+rVV10": [0.0, 0.0, 0.0], "optB88-vdW": [0.0, 0.0, 0.0], "RPBE": [-9.9, -8.9, -8.2], "range": [9.9, 8.9, 8.2], "range_without_RPBE": [0.0, 0.0, 0.0]}}}, "in_rev-vdW-DF2": {"apart": {"SiH2I2*": "I to 1 Co; Si to 1 Co and 1 Si; H to 1 Co", "I*": "I to 1 Co and 1 Si", "SiH2I*": "Si to 2 Co and 2 Si; H to 1 Co; I to 1 Co and 1 Si"}, "along_the_path": {"before": {"eV_against_the_top_on_the_structures_mesh": -0.23, "parting_I1–Si2_Å": 2.71, "bonded": "I to 1 Co; Si to 1 Co and 1 Si; H to 1 Co"}, "top": {"eV_against_the_top_on_the_structures_mesh": 0.0, "parting_I1–Si2_Å": 3.36, "bonded": "I to 1 Co; Si to 1 Co and 1 Si; H to 1 Co"}, "after": {"eV_against_the_top_on_the_structures_mesh": -0.12, "parting_I1–Si2_Å": 4.03, "bonded": "I to 1 Co and 1 Si; Si to 1 Co and 1 Si; H to 1 Co"}}, "at_the_top": {"bonds_to_the_slab_Å": {"I1–Co(s)": [2.55], "Si2–Co(s)": [2.24], "Si2–Si(s)": [2.53], "H3–Co(s)": [1.59]}, "own_bonds_Å": {"Si2–H3": 1.7, "Si2–H4": 1.5, "Si2–I5": 2.59}, "bader_charge_e": -0.44, "bader_charges_e": {"I1": -0.3, "Si2": 1.4, "H3": -0.42, "H4": -0.64, "I5": -0.47}, "work_function_eV": {"the_layer_alone": 3.63, "with_it": 3.82}, "wavenumbers_cm-1": "53i 49 55 64 71 119 122 186 337 372 549 788 1037 1609 2059", "to_the_nearest_spectators_Å": ["I1–H(l) 2.83", "I5–H(l) 2.88", "I5–H(l) 3.03"], "structure_Å": "I1 0.00 0.00 2.21; Si2 2.58 2.14 1.94; H3 2.59 3.73 1.34; H4 4.00 1.91 2.38; I5 1.83 2.65 4.37; Co(s) -0.94 -0.09 -0.16; Si(s) 3.08 0.89 -0.20; Co(s) 2.15 3.08 -0.04; H(l) -1.90 -2.09 2.36; H(l) 2.76 5.32 3.78; H(l) -1.17 2.33 4.14"}}, "notes": ["Some of the clean face's values are from a cell of another width.", "In RPBE the reactant lies above the free molecule at this structure, so barriers and rates from that state mean little there."], "doubts": ["Some of these results are doubtful; see the notes after them."], "notes_on_the_results": {"doubts": ["On PET-MAD 8 of 56 starts of SiH2I2* broke up, so it may split where it reaches the slab, as most of those starts put it in a ready hole in the layer. Its state is only the lowest that stayed whole.", "In rev-vdW-DF2 1 of 4 starts of SiH2I2* on the clean face didn't stay as they were. The lowest of those became SiHI2* + H*, 0.06 eV below the given state, which may be short-lived.", "On PET-MAD 35 of 112 starts of SiH2I2* on the clean face broke up, so it may split as it lands. Its state is only the lowest that stayed whole."]}, "run_times": ["a search for a fragment's layers with the learned potential PET-MAD (268 atoms): 9,609 s on 16 vCPUs (AMD EPYC).", "anneals by molecular dynamics, and relaxations with a learned potential, and not DFT (184 atoms): 136 s on one shared H100.", "relaxations with a learned potential, and not DFT (184 atoms): 2 s on one shared H100.", "rev-vdW-DF2 relaxation of a slab in our DFT code, 4 runs (184 atoms): 421 to 984 s each on 16 vCPUs (AMD EPYC).", "rev-vdW-DF2 single point on a slab in our DFT code, with a search for lower electronic states, 4 runs (184 to 189 atoms): 63 to 2,833 s each on 16 vCPUs (AMD EPYC).", "a search for a fragment's poses with the learned potential PET-MAD (133 atoms): 1,487 s on 16 vCPUs (AMD EPYC).", "a search for a step's saddles with the learned potential PET-MAD, 2 runs (133 to 189 atoms): 746 to 3,907 s each on 16 vCPUs (AMD EPYC, Intel Xeon).", "a search for a fragment's poses among spectators with the learned potential PET-MAD (189 atoms): 2,476 s on 16 vCPUs (AMD EPYC).", "rev-vdW-DF2 search for a saddle and its ends in our DFT code, with the learned potential PET-MAD choosing the steps (189 atoms): 1,212 s on 16 vCPUs (AMD EPYC).", "r²SCAN+rVV10 single point on a slab in our DFT code, with a search for lower electronic states, 2 runs (184 to 189 atoms): 225 to 296 s each on 16 vCPUs (AMD EPYC).", "optB88-vdW single point on a slab in our DFT code, with a search for lower electronic states, 2 runs (184 to 189 atoms): 78 to 108 s each on 16 vCPUs (AMD EPYC).", "RPBE single point on a slab in our DFT code, with a search for lower electronic states, 2 runs (184 to 189 atoms): 103 to 178 s each on 16 vCPUs (Intel Xeon).", "rev-vdW-DF2 force constants of an adsorbate by finite differences in our DFT code (189 atoms): 736 s on 16 vCPUs (AMD EPYC)."]}